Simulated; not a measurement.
{"formula": "Sc5MnCo6", "space_group": "Immm", "property": "plasma frequency and Fermi velocity", "method": {"name": "r²SCAN", "program": "The DFT code and BoltzTraP2 26.3.1", "known_error": "In our tests on 28 metals, its plasma frequencies missed the measured ones by 13% in the median and were mostly too high, most of all in the magnets Fe and FeSn, at 1.7 and 2.6 times the measured."}, "notes": ["BoltzTraP2 interpolated the bands from 484 irreducible k-points. The sums over the Fermi surface are at 300 K, without spin–orbit coupling. The plasma frequency is Drude's, unscreened. All electrons are taken to have one mean free path λ, which isn't calculated. Correlations that make electrons heavier are left out.", "These are the figures of the magnetic order that is given, and can change much with that order.", "The remaining notes are on the crystal's structure and ground state.", "r²SCAN puts the magnetic metals Cr, Fe and Co too low in energy beside many of their compounds, so one that has been made can seem unstable, most of all where that element is among its competing phases.", "r²SCAN can give a metal moments that are too large, or that the real one lacks, and can choose the wrong order."], "structure": {"cell": {"a": 4.35, "b": 6.194, "c": 13.085}, "sites": [["Sc", "2a", 0, 0, 0], ["Sc", "4i", 0, 0, 0.3393], ["Sc", "4j", 0.5, 0, 0.1685], ["Mn", "2d", 0.5, 0, 0.5], ["Co", "4h", 0, 0.2414, 0.5], ["Co", "8l", 0, 0.2561, 0.162]], "relaxed_in": "r²SCAN", "starting_structure": "a calculated one from the Alexandria database"}, "values": {"plasma_frequency_eV": 3.56, "rms_fermi_velocity_1e5_m_per_s": 4.17, "resistivity_times_mean_free_path_1e-16_ohm_m2": 16.9, "lowest_plasma_frequency_eV": 3.18, "highest_plasma_frequency_eV": 3.75, "resistivity_times_mean_free_path_along_best_axis_1e-16_ohm_m2": 15.3, "resistivity_times_mean_free_path_along_worst_axis_1e-16_ohm_m2": 21.1, "spin_polarisation_of_current_percent": 3}, "ground_state": {"method": "r²SCAN", "program": "dft", "energy_above_hull_meV_per_atom": 48, "magnetic_order": "ferromagnetic"}, "notes_on_the_results": {"notes": ["The plasma frequency is 3.75 eV along b, 3.71 along a and 3.18 along c, with a root mean square of 3.56.", "The resistivity times λ is 15.3 × 10⁻¹⁶ Ω m² along a, 15.4 along b and 21.1 along c, with a harmonic mean of 16.9.", "The mean plasma frequency is 2.55 eV for the majority spin and 2.48 eV for the minority spin, which add in squares. In these sums the two spins have 0.23 and 0.18 states per eV and atom, with root-mean-square velocities of 4.00 and 4.37 × 10⁵ m/s. With one relaxation time, the current's spin polarisation is 3%, in favour of the majority spin."]}, "run_times": {"this_property": ["r²SCAN single point with band energies, 6 runs (12 atoms, 480 k-points, spin-polarised): from 27 s (bands at 77 k-points) to 57 s (bands at 320 k-points) on 16 vCPUs, summing to 3.7 min.", "BoltzTraP2, band interpolation and Boltzmann transport, 3 runs (12 atoms): from 6 s (16 bands, 77 irreducible k-points) to 8 s (17 bands, 484 irreducible k-points) on 4 vCPUs (Intel Xeon), summing to 21 s.", "Together these used 61 vCPU-minutes."]}}